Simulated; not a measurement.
{"formula": "SnGe3I8", "space_group": "R-3m", "property": "Bader charges", "method": {"name": "r²SCAN+rVV10, with Bader's analysis of the density", "program": "our DFT code", "known_error": "In our tests on over 100 crystals, our DFT code's and VASP's mean charges of an element differed by 0.01 e in the median, and by about 0.3 e at most, in perchlorates, where our DFT code's match a calculation with all the electrons."}, "notes": ["A Bader charge is not an oxidation state: in a salt it's usually smaller, and in an alloy it also counts how the atoms share the space.", "Our own script averages the atoms' charges, and gives any maximum of the density on a bond between two like atoms of a non-metal or metalloid to those atoms.", "The values leave out spin–orbit coupling.", "The remaining notes are on the crystal's structure and ground state.", "The gap of a halide in r²SCAN+rVV10 is typically 25 to 35% too narrow, by our tests."], "structure": {"cell": {"a": 8.58, "c": 20.95}, "sites": [["Sn", "3a", 0, 0, 0], ["Ge", "9e", 0.5, 0, 0], ["I", "6c", 0, 0, 0.2507], ["I", "18h", 0.1597, 0.8403, 0.5813]], "relaxed_in": "r²SCAN+rVV10", "starting_structure": "a calculated one from the Alexandria database"}, "values": {"mean_charges_e": {"Sn": 0.95, "Ge": 0.75, "I": -0.4}, "mean_basin_volumes_Å3": {"Sn": 24.2, "Ge": 19.5, "I": 45.1}}, "ground_state": {"method": "r²SCAN+rVV10", "program": "our DFT code", "energy_above_hull_meV_per_atom": 9, "magnetic_order": "none"}, "notes_on_the_results": {"notes": ["The remaining notes are on the crystal's structure and ground state.", "The crystal's relaxation began in space group C2/m with 12 atoms in the primitive cell, and ended within 0.03 Å of the higher symmetry of space group R-3m."]}, "run_times": {"this_property": ["Our DFT code, r²SCAN+rVV10 single point with Bader charges (12 atoms, 96 k-points): 19 s on 16 vCPUs (Intel Xeon)."]}}